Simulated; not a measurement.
{"formula": "Tl2Sn2S5", "space_group": "C2/c", "property": "orbital make-up of the electronic states", "method": {"name": "r²SCAN+rVV10, with Löwdin's projections of the states", "program": "our DFT code", "known_error": "In our tests on 61 crystals, our DFT code and VASP agreed within 0.05 eV on a centre and 1 point on a share nine times in ten, but another choice of orbitals often changes a share by 10 to 60% of itself, and typically moves a centre by 0.1 eV, or by 0.3 for an early metal's d and 0.7 for a metal's p."}, "notes": ["Our DFT code projects the states on free atoms' orbitals, made orthogonal by Löwdin's method, and our own script averages over energy, so counts and shares are approximate.", "A shell's centre is the mean energy of the middle 80% of its filled states, over all its element's atoms, and its marks are the means around their 10% and 90% points. Its count includes its share of the bonds, so a formally empty shell has one too.", "Energies are from the valence-band top, and states are counted down to −17 eV. A shell may have gaps between its marks, so its centre is a mean and needn't be a level. Weight in a distant band can pull a mark far out, and the centre too.", "The shares of the highest filled and the lowest empty state are means over any states that are degenerate with them. Those within 0.3 eV can differ, since a flatter band nearby can outweigh that state.", "The rest of the states lies in shells that aren't named, such as most elements' outer s, or in no orbital, as between the atoms.", "These states are calculated without spin–orbit coupling, which would split Sn 5p and Tl 6p.", "The remaining notes are on the crystal's structure and ground state.", "The gap in r²SCAN+rVV10 is typically 20 to 30% too narrow, by our tests."], "structure": {"cell": {"a": 11.127, "b": 7.659, "c": 11.554, "beta": 108.38}, "sites": [["Tl", "8f", 0.2205, 0.3263, 0.317], ["Sn", "8f", 0.0934, 0.1577, 0.941], ["S", "4e", 0, 0.674, 0.25], ["S", "8f", 0.0128, 0.1398, 0.1155], ["S", "8f", 0.1962, 0.4515, 0.0396]], "relaxed_in": "r²SCAN+rVV10", "starting_structure": "a measured one from the Crystallography Open Database"}, "values": {"filled_shells": {"Tl 6s": {"electrons_per_atom": 1.9, "centre_eV": -3.79, "lower_mark_eV": -5.6, "upper_mark_eV": -0.5}, "Tl 6p": {"electrons_per_atom": 0.9, "centre_eV": null, "lower_mark_eV": null, "upper_mark_eV": -1.0}, "Sn 5s": {"electrons_per_atom": 1.2, "centre_eV": -8.05, "lower_mark_eV": -13.6, "upper_mark_eV": -5.2}, "Sn 5p": {"electrons_per_atom": 2.0, "centre_eV": null, "lower_mark_eV": null, "upper_mark_eV": -2.0}, "S 3p": {"electrons_per_atom": 4.6, "centre_eV": -2.2, "lower_mark_eV": -5.4, "upper_mark_eV": -0.6}}, "shares_within_0.3_eV_of_the_valence_band_top_percent": {"S 3p": 74, "Tl 6s": 21, "Tl 6p": 2, "Sn 5p": 1, "the rest": 2}, "shares_within_0.3_eV_of_the_conduction_band_bottom_percent": {"S 3p": 48, "Sn 5s": 33, "Tl 6p": 6, "Sn 5p": 5, "Tl 6s": 1, "the rest": 8}, "shares_of_the_highest_filled_state_percent": {"S 3p": 74, "Tl 6s": 23, "Tl 6p": 1, "Sn 5p": 1, "the rest": 2}, "shares_of_the_lowest_empty_state_percent": {"S 3p": 44, "Sn 5s": 33, "Sn 5p": 9, "Tl 6p": 5, "the rest": 9}}, "ground_state": {"method": "r²SCAN+rVV10", "program": "our DFT code", "energy_above_hull_meV_per_atom": 10, "magnetic_order": "none"}, "notes_on_the_results": {"notes": ["Part of Tl 6p lies far down, among the s bands, which pull its lower mark down to −12.9 eV, and can pull its centre too, which comes out at −4.13 eV, so neither is given as a value.", "Part of Sn 5p lies far down, among the s bands, which pull its lower mark down to −12.6 eV, and can pull its centre too, which comes out at −5.77 eV, so neither is given as a value."]}, "run_times": {"this_property": ["Our DFT code, r²SCAN+rVV10 single point with density of states (18 atoms, 48 k-points, 405-point k-mesh for the density of states): 36 s on 16 vCPUs (AMD EPYC)."]}}